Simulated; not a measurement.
{"formula": "BaNd2Ti3O10", "space_group": "P2_1/m", "property": "relaxed structure and ground state", "method": {"name": "PBEsol", "program": "our DFT code", "in_general": "The crystal is relaxed with density functional theory in our DFT code, a plane-wave PAW code, using PBEsol, a GGA functional, with spin. DFT starts from a learned potential's guess (PET-MAD or PET-OMat) where that lies near the starting structure, and from the starting structure too where the guess goes far. A few collinear magnetic orders are tried wherever a moment survives, and the relaxation keeps the starting symmetry unless such an order lowers it. All this is at 0 K, for perfectly ordered crystals, without zero-point energy, spin–orbit coupling, a Hubbard U or long-range dispersion forces.", "caveats": ["Holding 4f in the core can leave false steps in formation energy against La and Lu, which keep it in the valence. We haven't measured them in PBEsol. A frozen 4f shell overstates the lanthanides' contraction. In our r²SCAN tests against measured cells, insulators' volumes were typically 2% too large with Pr or Nd and 1 to 2% too small with Dy to Tm, against 0.5% too large with Y, La or Lu.", "Our PAW files hold the 4f electrons of Nd in the core, as those of a trivalent ion, so its 4f moments and levels are left out unless a method treats that shell by name."]}, "notes": ["Nd is calculated as trivalent, with its 4f electrons held in the core, so their moment and levels are left out. Its PAW file is pslibrary's, regenerated by Quantum ESPRESSO 7.5's atomic code with an added f projector that was set by agreement with VASP.", "Holding 4f in the core can leave false steps in formation energy against La and Lu, which keep it in the valence. We haven't measured them in PBEsol. A frozen 4f shell overstates the lanthanides' contraction. In our r²SCAN tests against measured cells, insulators' volumes were typically 2% too large with Pr or Nd and 1 to 2% too small with Dy to Tm, against 0.5% too large with Y, La or Lu."], "structure": {"cell": {"a": 7.663, "b": 7.583, "c": 14.347, "beta": 97.62}, "sites": [["Ba", "2e", 0.1348, 0.25, 0.5159], ["Ba", "2e", 0.6321, 0.25, 0.5472], ["Nd", "2e", 0.2299, 0.25, 0.8478], ["Nd", "2e", 0.294, 0.25, 0.1468], ["Nd", "2e", 0.7103, 0.25, 0.8445], ["Nd", "2e", 0.803, 0.25, 0.1479], ["Ti", "2a", 0, 0, 0], ["Ti", "2b", 0.5, 0, 0], ["Ti", "4f", 0.0706, 0.5005, 0.2916], ["Ti", "4f", 0.4235, 0.5041, 0.7056], ["O", "2e", 0.0786, 0.25, 0.2874], ["O", "2e", 0.4169, 0.25, 0.7217], ["O", "2e", 0.5605, 0.25, 0.2517], ["O", "2e", 0.5544, 0.25, 1.0258], ["O", "2e", 0.931, 0.25, 0.9814], ["O", "2e", 0.948, 0.25, 0.7535], ["O", "4f", 0.0496, 0.0444, 0.1322], ["O", "4f", 0.0897, 0.5428, 0.413], ["O", "4f", 0.1867, 0.5075, 0.7462], ["O", "4f", 0.247, 0.059, 0.9896], ["O", "4f", 0.3184, 0.5121, 0.2715], ["O", "4f", 0.385, -0.0016, 0.5827], ["O", "4f", 0.489, 0.4629, 0.8683]], "relaxed_in": "PBEsol", "starting_structure": "a calculated one from the Materials Project", "before_relaxation": {"space_group": "P2_1/m", "cell": {"a": 7.785, "b": 7.676, "c": 14.544, "beta": 97.55}, "sites": [["Ba", "2e", 0.1287, 0.25, 0.5058], ["Ba", "2e", 0.6348, 0.25, 0.5336], ["Nd", "2e", 0.215, 0.25, 0.8518], ["Nd", "2e", 0.2931, 0.25, 0.1675], ["Nd", "2e", 0.7051, 0.25, 0.844], ["Nd", "2e", 0.7847, 0.25, 0.1351], ["Ti", "2a", 0, 0, 0], ["Ti", "2b", 0.5, 0, 0], ["Ti", "4f", 0.0672, 0.5019, 0.2904], ["Ti", "4f", 0.4213, 0.5004, 0.7055], ["O", "2e", 0.0934, 0.25, 0.2939], ["O", "2e", 0.4216, 0.25, 0.7476], ["O", "2e", 0.5551, 0.25, 0.286], ["O", "2e", 0.5552, 0.25, 0.9846], ["O", "2e", 0.9364, 0.25, 0.9782], ["O", "2e", 0.9505, 0.25, 0.7567], ["O", "4f", 0.0526, 0.048, 0.1316], ["O", "4f", 0.0849, 0.5487, 0.4103], ["O", "4f", 0.1874, 0.5154, 0.7486], ["O", "4f", 0.2447, 0.0459, 0.98], ["O", "4f", 0.3189, 0.5212, 0.2726], ["O", "4f", 0.382, 0.0331, 0.5838], ["O", "4f", 0.4913, 0.5337, 0.8681]]}}, "values": {"volume_Å3_per_atom": 12.91, "density_g_per_cm3": 5.86, "formation_energy_eV_per_atom": -3.321, "band_gap_eV": 2.41, "magnetic_order_without_4f_moments": "none"}, "notes_on_the_results": {"notes": ["Relaxed BaNd₂Ti₃O₁₀: space group P2_1/m, 64 atoms in the primitive cell, 12.91 Å³ per atom, 5.86 g/cm³", "Neighbours: Ba1 has 7 O (6 at 2.63 to 2.78 and 1 at 3.25 Å) [1 more O at 3.42 Å]. Ba2 has 9 O (6 at 2.64 to 2.78 and 3 at 3.15 to 3.18 Å) [1 more O at 3.57 Å]. Nd1 has 8 O at 2.39 to 2.55 Å [3 more O at 3.13 to 3.18 Å]. Nd2 has 11 O at 2.37 to 2.81 Å [1 more O at 3.41 Å]. Nd3 has 10 O at 2.38 to 3.00 Å [2 more O at 3.33 Å]. Nd4 has 12 O (8 at 2.38 to 2.71 and 4 at 3.05 to 3.11 Å). Ti1 and Ti2 have 6 O at 1.90 to 1.98 Å [TiO₆ octahedron]. Ti3 and Ti4 have 6 O (5 at 1.75 to 2.00 and 1 at 2.30 to 2.34 Å) [TiO₆ octahedron, uneven bonds, angles 75 to 109°]. O1 and O11 have 2 Ti at 1.90 to 1.96 Å (161 to 174° apart), 2 Nd at 2.44 to 2.77 Å and 1 Ba at 3.15 to 3.25 Å. O2, O3, O5 and O9 have 2 Ti at 1.94 to 1.98 Å (144 to 166° apart) and 2 Nd at 2.37 to 2.70 Å. O4 has 2 Ti at 1.97 Å (149° apart) and 3 Nd (1 at 2.41, 1 at 2.81 and 1 at 3.00 Å). O6 has 2 Ti at 2.00 Å (142° apart) and 2 Nd at 2.38 and 2.39 Å. O7 has 2 Ti at 1.91 and 2.30 Å and 3 Nd (1 at 2.42, 1 at 2.48 and 1 at 2.88 Å). O8 and O12 have 1 Ti at 1.75 to 1.76 Å and 3 Ba at 2.63 to 2.78 Å. O10 has 2 Ti at 1.97 and 1.98 Å (152° apart) and 3 Nd (1 at 2.49, 1 at 2.66 and 1 at 3.05 Å). O13 has 2 Ti at 1.90 and 2.34 Å and 3 Nd (1 at 2.40, 1 at 2.55 and 1 at 2.77 Å). The shortest Nd–Ti distance is 3.30 Å, Ba–Ti 3.52 Å, Nd–Nd 3.69 Å, Ti–Ti 3.73 Å and Ba–Ba 3.78 Å.", "DFT ends in this structure from a learned potential's guess, which lay near the starting structure.", "Formation energy: −3.321 eV per atom, from bcc Ba (space group Im-3m), double hcp Nd (space group P6_3/mmc), ω-Ti (space group P6/mmm; PBEsol puts this form 14 meV per atom lower than hcp Ti) and O₂ molecules.", "Magnetism: no moments survive from a start with parallel spins. Nd's 4f moment is left out, since its 4f electrons are held in the core.", "Band gap (PBEsol): 2.41 eV. Whether it is direct is left open, since the calculated cell is nearly 2 copies of a smaller one, whose bands it folds together."]}, "run_times": {"this_calculation": ["The learned potential PET-OMat, first guess at the structure, which DFT may not use (64 atoms): 10 s on 4 vCPUs (Intel Xeon).", "Our DFT code, PBEsol single point, 2 runs (64 atoms): 50 s (12 k-points, spin-polarised) and 74 s (48 k-points) on 16 vCPUs (Intel Xeon).", "Our DFT code, PBEsol relaxation (64 atoms, 12 k-points, 24 steps): 6.2 min on 16 vCPUs (Intel Xeon).", "Our DFT code, PBEsol single point with band energies, 2 runs (64 atoms, 12 k-points): 33 s (bands at 10 k-points) and 2.0 min (bands at 59 k-points) on 16 vCPUs (Intel Xeon).", "Together these used 2.9 vCPU-hours."]}}